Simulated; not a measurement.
{"material": "amorphous Ta₀.₇Ti₀.₃O₂.₃₅ on GaN", "family": "amorphous insulators on GaN and silicon carbide", "design": {"channel": "GaN", "host": "Ta", "guest": "Ti", "share": 0.3, "nitrogen": 0}, "what": "one cell of amorphous Ta₀.₇Ti₀.₃O₂.₃₅", "formula": "Ta20Ti9O68", "method": "Quenched from the melt with the learned potential PET-MAD, which also gave the vibrations, and relaxed with its cell in r²SCAN (our DFT code). The gap with vibrations is from one snapshot, so its difference from the gap at rest is noisy. A gap is at Γ. It passes over one filled level for every 20 anions, and up to as many empty ones that are spread over fewer than ten atoms. The optical permittivity is from r²SCAN in VASP.", "check_against_measurements": {"summary": "Barriers for holes were compared with 18 photoemission values from three groups, mostly of simple oxides on GaN. A change of insulator within one group's values was 0.63 eV off, against 1.03 eV for predicting no change, but among the metal oxides alone it was hardly better than predicting no change. Barriers for electrons failed the same check (1.6 eV off, no better than no change), and oxynitrides, the interface's own dipole and the other properties are unchecked.", "properties": {"barrier for holes": {"bar": "missed, with an error in a change of 0.63 eV, where 0.5 was allowed and predicting no change gives 1.03", "least_change_taken_as_resolved": "0.65 eV"}}, "failed": {"barrier for electrons": "an error in a change of 1.63 eV, against a bar of 0.50 and 1.60 for predicting no change"}}, "known_limit": "Against 12 measured cases on GaN and SiC, ten of this method's conduction edges were within about 0.8 eV, as often high as low. MgO's was about 3 eV too low, and that of an oxide of Al and Ti 1.5 eV too high. So a change in the barrier for electrons between insulators was no better than predicting none.", "caveats": ["By our own rule, a cell is partly crystallised if its cations' strongest Bragg peak is over half a perfect crystal's. Glassy ones have 0.15 to 0.4 of it, and some lie between.", "The hybrid's gaps of these glasses can miss those of real films by about 2 eV either way. Silica's is 9.9 eV against a measured 8.9 (Afanas'ev and Stesmans, 2000), and MgO's barriers on GaN are 2.3 eV for holes and 0.1 for electrons, against a measured 1.2 and 2.8 (Supardan and colleagues, 2019)."], "quench_ps": 13.8, "partly_crystallised": false, "density_g_cm3": 5.968, "optical_permittivity_zz": 4.172, "gap_ev": {"r2scan": 3.802, "hse06": 4.863, "dielectric_dependent_pbe0": 5.531, "dielectric_dependent_pbe0_with_vibrations": 5.126}, "cations": {"Ta": {"anions_around": 5.7, "median_bond_angstrom": 1.942}, "Ti": {"anions_around": 5.222, "median_bond_angstrom": 1.922}}, "largest_force_left_ev_angstrom": 0.042, "structure_from_learned_potential": {"lattice_angstrom": [[11.279, 0.0, 0.0], [0.0, 11.279, 0.0], [0.0, 0.0, 11.279]], "sites_fractional": [["O", 0.361, 0.7455, 0.5927], ["Ta", 0.4166, 0.5757, 0.5727], ["Ta", 0.6655, 0.3741, 0.9844], ["Ta", 0.8911, 0.1362, 0.4134], ["O", 0.0197, 0.2895, 0.8721], ["O", 0.0646, 0.1793, 0.4594], ["O", 0.8136, 0.3125, 0.6933], ["Ta", 0.7172, 0.1767, 0.7131], ["O", 0.3163, 0.2194, 0.393], ["Ti", 0.8713, 0.948, 0.8866], ["O", 0.2381, 0.9102, 0.7419], ["O", 0.6527, 0.9402, 0.1958], ["Ta", 0.714, 0.0843, 0.1275], ["O", 0.6544, 0.2462, 0.8475], ["O", 0.1053, 0.856, 0.1798], ["O", 0.0288, 0.982, 0.8752], ["O", 0.5332, 0.6105, 0.2306], ["Ti", 0.1852, 0.4173, 0.6908], ["O", 0.8982, 0.7883, 0.8145], ["O", 0.2146, 0.0182, 0.3348], ["O", 0.9658, 0.738, 0.3082], ["Ta", 0.9759, 0.7228, 0.1256], ["O", 0.5893, 0.04, 0.9996], ["Ti", 0.2218, 0.1106, 0.4834], ["O", 0.4534, 0.823, 0.9083], ["Ti", 0.3929, 0.6702, 0.2785], ["Ta", 0.5356, 0.0429, 0.5504], ["O", 0.2175, 0.1601, 0.6524], ["O", 0.6114, 0.0029, 0.7144], ["O", 0.6978, 0.469, 0.1289], ["O", 0.6667, 0.2432, 0.0897], ["O", 0.7982, 0.1249, 0.2711], ["O", 0.5997, 0.8788, 0.5184], ["O", 0.0248, 0.3418, 0.1224], ["Ti", 0.5903, 0.888, 0.334], ["Ti", 0.4029, 0.4676, 0.8464], ["O", 0.8188, 0.0591, 0.7862], ["O", 0.4296, 0.4193, 0.501], ["O", 0.8195, 0.3909, 0.9205], ["Ta", 0.3073, 0.3835, 0.3919], ["O", 0.1312, 0.3892, 0.3299], ["O", 0.2954, 0.3578, 0.7915], ["O", 0.7918, 0.5337, 0.3515], ["Ta", 0.0265, 0.6683, 0.8275], ["Ta", 0.1528, 0.4404, 0.1668], ["Ti", 0.1025, 0.2511, 0.0052], ["Ta", 0.1045, 0.9, 0.3497], ["O", 0.1638, 0.7665, 0.4365], ["O", 0.2207, 0.359, 0.0315], ["Ta", 0.5551, 0.9524, 0.8706], ["O", 0.7021, 0.8495, 0.8953], ["O", 0.954, 0.6352, 0.9832], ["O", 0.2614, 0.5488, 0.6536], ["O", 0.0122, 0.5293, 0.4746], ["O", 0.3748, 0.0325, 0.5538], ["Ti", 0.0345, 0.3554, 0.4748], ["Ti", 0.6693, 0.7354, 0.5339], ["O", 0.8931, 0.3075, 0.4163], ["O", 0.952, 0.8657, 0.0388], ["O", 0.8285, 0.0467, 0.0223], ["O", 0.672, 0.5727, 0.9181], ["O", 0.4845, 0.5222, 0.719], ["O", 0.0795, 0.5068, 0.8046], ["Ta", 0.9233, 0.3995, 0.7882], ["O", 0.9614, 0.9798, 0.3774], ["Ta", 0.2645, 0.069, 0.7807], ["O", 0.8068, 0.6959, 0.146], ["O", 0.4229, 0.0593, 0.822], ["O", 0.0222, 0.3655, 0.642], ["O", 0.261, 0.9184, 0.0091], ["O", 0.2031, 0.3712, 0.5296], ["O", 0.8714, 0.572, 0.7709], ["O", 0.194, 0.1239, 0.92], ["O", 0.5647, 0.0461, 0.3871], ["O", 0.6546, 0.7111, 0.6996], ["O", 0.0926, 0.7262, 0.6789], ["Ta", 0.6989, 0.5995, 0.227], ["Ta", 0.744, 0.6868, 0.832], ["Ta", 0.9046, 0.6347, 0.4226], ["O", 0.4469, 0.816, 0.3186], ["O", 0.0951, 0.5965, 0.1593], ["O", 0.1457, 0.9597, 0.5328], ["O", 0.5041, 0.4027, 0.9522], ["O", 0.8009, 0.1094, 0.5437], ["O", 0.5863, 0.1946, 0.6017], ["O", 0.3221, 0.7071, 0.1333], ["Ta", 0.1033, 0.9695, 0.0283], ["Ta", 0.3126, 0.7538, 0.9771], ["O", 0.8365, 0.7122, 0.5485], ["Ta", 0.209, 0.813, 0.5987], ["O", 0.5651, 0.621, 0.5035], ["O", 0.0757, 0.1095, 0.1054], ["O", 0.3401, 0.6011, 0.911], ["O", 0.3181, 0.4413, 0.23], ["O", 0.1492, 0.7391, 0.9218], ["O", 0.3321, 0.5901, 0.4053], ["O", 0.6929, 0.7495, 0.355]]}, "structure_after_r2scan": {"lattice_angstrom": [[11.652, -0.003, -0.171], [-0.003, 11.004, 0.182], [-0.171, 0.182, 11.154]], "sites_fractional": [["O", 0.3799, 0.7549, 0.5822], ["Ta", 0.425, 0.583, 0.566], ["Ta", 0.6675, 0.3846, 0.9762], ["Ta", 0.899, 0.1283, 0.414], ["O", 0.0083, 0.2841, 0.8827], ["O", 0.0714, 0.1707, 0.4715], ["O", 0.8168, 0.3214, 0.6829], ["Ta", 0.7155, 0.1883, 0.7047], ["O", 0.3064, 0.2188, 0.4017], ["Ti", 0.8776, 0.9585, 0.8826], ["O", 0.2558, 0.8626, 0.765], ["O", 0.6566, 0.9411, 0.1899], ["Ta", 0.7213, 0.0878, 0.1216], ["O", 0.6527, 0.2599, 0.8339], ["O", 0.1078, 0.8536, 0.1842], ["O", 0.0336, 0.9884, 0.875], ["O", 0.5355, 0.6067, 0.2243], ["Ti", 0.1776, 0.4431, 0.6895], ["O", 0.8922, 0.8011, 0.8098], ["O", 0.2127, 0.0096, 0.3438], ["O", 0.9674, 0.7328, 0.3101], ["Ta", 0.9667, 0.723, 0.1252], ["O", 0.5954, 0.0469, 0.9919], ["Ti", 0.2284, 0.0939, 0.4937], ["O", 0.4569, 0.8203, 0.9172], ["Ti", 0.3992, 0.6706, 0.2615], ["Ta", 0.5397, 0.0518, 0.5383], ["O", 0.2188, 0.1176, 0.6681], ["O", 0.6057, 0.0157, 0.7136], ["O", 0.7011, 0.4737, 0.1265], ["O", 0.6724, 0.249, 0.0889], ["O", 0.8116, 0.116, 0.2669], ["O", 0.6051, 0.8863, 0.5118], ["O", 0.0295, 0.3367, 0.1325], ["Ti", 0.5863, 0.895, 0.325], ["Ti", 0.3989, 0.4651, 0.8484], ["O", 0.8183, 0.0672, 0.7767], ["O", 0.4234, 0.4173, 0.5106], ["O", 0.8185, 0.3885, 0.9156], ["Ta", 0.3024, 0.3853, 0.3988], ["O", 0.1306, 0.3975, 0.3395], ["O", 0.2849, 0.3698, 0.7835], ["O", 0.7928, 0.5328, 0.3565], ["Ta", 0.0176, 0.6765, 0.8295], ["Ta", 0.1486, 0.4429, 0.1694], ["Ti", 0.1036, 0.2514, 0.0087], ["Ta", 0.1073, 0.885, 0.3604], ["O", 0.1595, 0.7399, 0.4445], ["O", 0.2111, 0.3719, 0.0289], ["Ta", 0.5569, 0.9523, 0.8698], ["O", 0.7006, 0.8499, 0.898], ["O", 0.926, 0.6424, 0.9827], ["O", 0.2508, 0.586, 0.6379], ["O", 0.0077, 0.5231, 0.4952], ["O", 0.3856, 0.04, 0.5453], ["Ti", 0.0425, 0.3436, 0.4835], ["Ti", 0.6738, 0.7378, 0.5287], ["O", 0.9057, 0.303, 0.4142], ["O", 0.9515, 0.8743, 0.0409], ["O", 0.8292, 0.0562, 0.0138], ["O", 0.6715, 0.5672, 0.9125], ["O", 0.4749, 0.5264, 0.7225], ["O", 0.0715, 0.511, 0.8101], ["Ta", 0.9234, 0.4007, 0.7882], ["O", 0.9721, 0.9672, 0.3922], ["Ta", 0.2569, 0.0351, 0.8089], ["O", 0.8019, 0.7041, 0.1521], ["O", 0.4131, 0.0473, 0.8273], ["O", 0.0328, 0.3552, 0.6546], ["O", 0.2554, 0.9247, 0.9921], ["O", 0.2052, 0.3781, 0.5411], ["O", 0.8688, 0.5764, 0.7693], ["O", 0.1947, 0.1311, 0.9313], ["O", 0.5583, 0.0558, 0.3711], ["O", 0.6622, 0.7177, 0.6982], ["O", 0.0771, 0.7297, 0.6835], ["Ta", 0.6981, 0.6009, 0.2288], ["Ta", 0.7478, 0.6912, 0.8353], ["Ta", 0.9062, 0.6295, 0.4295], ["O", 0.4485, 0.8201, 0.3001], ["O", 0.0854, 0.599, 0.1535], ["O", 0.1657, 0.9325, 0.5421], ["O", 0.5044, 0.4004, 0.9536], ["O", 0.8025, 0.1046, 0.5353], ["O", 0.5963, 0.2068, 0.5804], ["O", 0.3219, 0.7053, 0.1151], ["Ta", 0.1031, 0.9693, 0.0366], ["Ta", 0.3074, 0.7569, 0.9557], ["O", 0.834, 0.7152, 0.5447], ["Ta", 0.2194, 0.7763, 0.6069], ["O", 0.5713, 0.6155, 0.5077], ["O", 0.0743, 0.1074, 0.1145], ["O", 0.3266, 0.6021, 0.8926], ["O", 0.3108, 0.4388, 0.2326], ["O", 0.1336, 0.7359, 0.9351], ["O", 0.3436, 0.5961, 0.397], ["O", 0.683, 0.751, 0.3527]]}, "run_times": ["r²SCAN and HSE06 on the channel's crystal in our DFT code (4 atoms): 11 s on 16 vCPUs (Intel Xeon).", "melt, quench and vibrations of the glass with PET-MAD, 6 runs (97 atoms): 1,392 to 2,177 s each on 4 vCPUs (AMD EPYC).", "r²SCAN relaxation of the glass in our DFT code, 6 runs (97 atoms): 193 to 1,051 s each on 16 vCPUs (AMD EPYC, Intel Xeon).", "levels of the glass in our DFT code, once with HSE06 and twice with dielectric-dependent PBE0, 6 runs (97 atoms): 262 to 552 s each on 16 vCPUs (AMD EPYC, Intel Xeon).", "melt and quench of the insulator on the channel with PET-MAD, 10 runs (281 atoms): 668 to 3,805 s each on 16 vCPUs (AMD EPYC, Intel Xeon).", "r²SCAN relaxation of the stack in our DFT code, 10 runs (371 atoms): 432 to 1,007 s each on 16 vCPUs (AMD EPYC, Intel Xeon)."]}